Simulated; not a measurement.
{"formula": "GdAlO3", "space_group": "Pnma", "property": "relaxed structure and ground state", "method": {"name": "vdW-DF2", "program": "VASP 6.6.1", "in_general": "The crystal is relaxed with density functional theory in VASP, a plane-wave PAW code, using vdW-DF2, a nonlocal van der Waals functional, with spin. DFT starts from a learned potential's guess (PET-MAD or PET-OMat) where that lies near the starting structure, and from the starting structure too where the guess goes far. A few collinear magnetic orders are tried wherever a moment survives, and the relaxation keeps the starting symmetry unless such an order lowers it. All this is at 0 K, for perfectly ordered crystals, without zero-point energy, spin–orbit coupling or a Hubbard U. VASP gives the energies, forces and stresses, and our own optimiser moves the atoms and the cell, with the stress corrected for the finite cutoff."}, "caution": "Some of these results are doubtful; see the notes after them.", "values": {"volume_Å3_per_atom": 11.13, "density_g_per_cm3": 6.93, "formation_energy_eV_per_atom": -3.592, "band_gap_eV": 2.96, "least_direct_gap_eV": 2.98, "magnetic_order": "antiferromagnetic", "net_spin_moment_μB_per_formula_unit": 0.0, "largest_atomic_spin_moment_μB": 6.81}, "structure": {"cell": {"a": 5.447, "b": 7.618, "c": 5.363}, "sites": [["Gd", "4c", 0.0423, 0.25, 0.4909], ["Al", "4a", 0, 0, 0], ["O", "4c", 0.4822, 0.25, 0.5765], ["O", "8d", 0.2123, 0.5405, 0.7125]], "relaxed_in": "vdW-DF2", "starting_structure": "a measured one from the Crystallography Open Database", "before_relaxation": {"space_group": "Pnma", "cell": {"a": 5.305, "b": 7.449, "c": 5.254}, "sites": [["Gd", "4c", 0.0378, 0.25, 0.4919], ["Al", "4a", 0, 0, 0], ["O", "4c", 0.4861, 0.25, 0.5721], ["O", "8d", 0.215, 0.5382, 0.7153]]}}, "measured": ["Measured at 295 K: a = 5.305 Å, b = 7.449 Å and c = 5.254 Å (Acta Crystallographica C, 2004; COD 2014561). The relaxed volume is 7.2% larger. In the measured cell, the relaxed fractional coordinates put every atom within 0.04 Å of its measured place."], "notes_on_the_results": {"notes": ["Relaxed GdAlO₃: space group Pnma, 20 atoms in the primitive cell, 11.13 Å³ per atom, 6.93 g/cm³", "Neighbours: Gd has 10 O (8 at 2.34 to 2.68 and 2 at 3.06 to 3.09 Å) [2 more O at 3.27 Å]. Al has 6 O (4 at 1.95 and 2 at 1.96 Å) [AlO₆ octahedron]. O1 has 2 Al at 1.95 Å (155° apart) and 4 Gd (2 at 2.34 to 2.44 and 2 at 3.06 to 3.09 Å). O2 has 2 Al at 1.95 and 1.96 Å (155° apart) and 3 Gd (1 at 2.38, 1 at 2.56 and 1 at 2.68 Å). The shortest Gd–Al distance is 3.14 Å, Gd–Gd 3.75 Å and Al–Al 3.81 Å.", "Formation energy: −3.592 eV per atom, from hcp Gd (space group P6_3/mmc, antiferromagnetic in vdW-DF2, unlike the real metal), fcc Al (space group Fm-3m) and O₂ molecules.", "Magnetism: antiferromagnetic, with no net moment. Spins are opposed in all of the Gd–Gd pairs at 3.75 Å and in all at 3.84 Å. The spins form alternating (110) layers, 2.2 Å apart. The pairs that O bridges at over 140° are Gd–O–Gd at 5.18 to 5.45 Å (161 to 166°), all parallel. The moments within atomic spheres, whose radii are about 0.4 of each atom's shortest bond and so grow with it, are Gd ±6.81 μB.", "This is the lowest state found from 15 collinear starts. On the structure relaxed from parallel spins, rougher runs with fewer k-points give the states these energies in meV per Gd, by the share of Gd–Gd pairs that are opposed: half at 3.75 Å, all at 3.84 Å, half at 5.18 Å, all at 5.36 Å and all at 5.45 Å, −3.4; this order (all at 3.75 Å, all at 3.84 Å, none at 5.18 Å, none at 5.36 Å and none at 5.45 Å), −3.1; all at 3.75 Å, half at 3.84 Å, half at 5.18 Å, none at 5.36 Å and none at 5.45 Å, −2.6; half at 3.75 Å, none at 3.84 Å, half at 5.18 Å, all at 5.36 Å and all at 5.45 Å, −2.3; parallel, 0. With the full k-points, and relaxed only where that promised a gain, this state lies 3.1 meV per Gd below parallel spins. This order promised next to none, so its structure is the one to which the parallel start relaxed. The order that is lowest in the list has no final run to set against this one, so the pattern of the opposed spins is in doubt. The list leaves out further states, from −2.3 up.", "Band gap (vdW-DF2): 2.96 eV, indirect, from the zone-boundary point k = (0.5, 0, 0.5) to the zone-boundary point k = (0.5, 0, 0). The least direct gap is 2.98 eV, at the zone-boundary point k = (0.5, 0, 0.5). Here k is in the reciprocal axes of the conventional cell."], "on_the_method": {"caveats": ["This order promised next to none, so its structure is the one to which the parallel start relaxed. The order that is lowest in the list has no final run to set against this one, so the pattern of the opposed spins is in doubt."]}}, "run_times": {"this_calculation": ["VASP, vdW-DF2 single point, 21 runs (spin-polarised): from 50 s (20 atoms, 32 k-points, light settings) to 10 min (40 atoms, 16 k-points, light settings) on 32 vCPUs, summing to 87 min.", "The learned potential PET-OMat, finite-difference Hessian to precondition DFT's relaxation (20 atoms): 12 s on 4 vCPUs (AMD EPYC).", "VASP, vdW-DF2 relaxation (20 atoms, 24 k-points, spin-polarised, 4 steps): 6.8 min on 32 vCPUs (AMD EPYC).", "VASP, vdW-DF2 single point with band energies (20 atoms, 96 k-points, bands at 102 k-points, spin-polarised): 6.4 min on 32 vCPUs (AMD EPYC).", "Together these used 53 vCPU-hours."]}}